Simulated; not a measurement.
{"material": "amorphous SiO₂/largely crystalline HfO₂ with an oxide layer of Ac", "family": "dipole layers between amorphous silica and largely crystalline hafnia", "design": {"dopant": "Ac", "codopant": null, "share": 50}, "added_cations_1e14_per_cm2": {"Ac": 7.26}, "method": "Learned potentials made this structure. NEP89 quenched the two films, and PET-MAD relaxed them, and then, with every mass set to 25 u, melted the middle of the stack at 5000 K, held it at 3200 K for 4.5 ps, cooled it to 1400 K in 9 ps and then to 100 K, and relaxed it. r²SCAN at 500 eV (PAW, Γ point, dipole correction) then relaxed it for up to 12 steps, towards 0.12 eV/Å. Atoms tagged 0 stayed where the potentials put them, and those tagged 2 moved as one body. The undoped stacks' and crystalline oxides' values were calculated beforehand in the DFT code, with the same PAW files. A threshold shift is the vacuum step of a blank, which is the same stack with a layer of HfO₂, less this stack's.", "check_against_measurements": "This method missed its check: for six elements, differences between mean shifts were 0.32 V off, where 0.25 was allowed and predicting no change gives 0.44. That supports a large change's direction, and not its size. The other quantities are unchecked. No measured shift was compared for Ac.", "limits": "There is no silicon channel, gate metal or fixed charge, and the layer was put at the interface by hand. The potentials have no explicit long-range electrostatics. PET-MAD's energies favour large dipoles more than r²SCAN's do, so it probably exaggerates differences between layers. The slab's free faces can set its gap. The melt's height is fixed by an assumed volume for each oxide, which the added thickness mostly repeats.", "note": "This is one small glass. Its step scatters from glass to glass by 0.6 to 1.2 V, depending on the layer, so only the mean of many is a prediction. A state's shares are as the DFT code divides it among the atoms, and another division would give other shares.", "zero_of_the_shifts": "The blank only adds HfO₂ to HfO₂, which should shift nothing, yet its vacuum step lies 0.26 ± 0.05 V from that of the stack with no layer, for an unknown cause. So the zero of these shifts is unsure by about that much, and those from the blank were mostly more negative than the measured ones.", "threshold_shift_of_all_cells_V": {"mean": -0.705, "standard_error": 0.076, "cells": 128, "mean_from_the_stack_with_no_layer": -0.44}, "r2SCAN": {"vacuum_step_hafnia_less_silica_eV": -1.885, "slab_gap_eV": 3.763, "highest_filled_state_shares": {"Si": 0.01, "O": 0.95, "Hf": 0.04, "Ac": 0.01}, "lowest_empty_state_shares": {"Si": 0.0, "O": 0.4, "Hf": 0.6, "Ac": 0.0}, "threshold_shift_V": -0.419, "largest_force_left_eV_per_angstrom": 0.698, "dopants": {"Ac": {"effective_coordination_number": 5.94, "oxygen_bond_angstrom": 2.541, "share_of_its_oxygens_on_Si": 0.63, "share_of_its_oxygens_on_Hf": 0.49}}, "Si_O_Si_bridges": 38, "oxygens_on_one_Si": 20, "O_O_bonds": 0}, "structure_from_the_learned_potentials": {"cell_angstrom": [10.5, 10.5, 30.0], "elements": "Si O Si Si Si O O Si O O Si O O O O O Si O Si O O O O Si O Si Si O O O O Si O O O Si Si Si O O O Si Si Si Si O Si O O O O O O Si O O Si O O O O O O O O O Si O O Si O O Hf Hf O O O O Hf O Hf O O O O O O O Hf O O O O Hf Hf O O O Hf Hf O O Hf Hf O O O Hf O O O O O O O Hf Hf O Hf O O O O O O O O Hf O Hf O Hf Hf O O Hf O Hf O Hf O Hf Hf O O O O O Ac Ac O Ac O Ac Ac Ac Ac O Ac O O O O O", "tags": "00010100000110000111010101100011010000111011011010101100001101001110101121222121112211121121222212212221221122112221221111221112121121122122111111111111111111111111", "positions_angstrom": [[4.517, 4.554, 6.314], [3.075, 4.313, 7.007], [4.161, 9.939, 6.331], [5.967, 6.1, 11.434], [8.043, 7.101, 6.397], [4.184, 0.853, 10.382], [4.951, 3.144, 5.657], [3.866, 0.668, 8.812], [1.1, 3.578, 8.674], [8.564, 9.489, 8.763], [5.426, 1.963, 6.674], [7.428, 0.694, 10.334], [8.737, 1.025, 12.799], [9.339, 2.092, 8.402], [1.422, 2.11, 6.567], [8.844, 5.83, 5.8], [1.598, 0.598, 7.147], [6.847, 8.757, 13.306], [10.143, 9.02, 14.349], [8.3, 8.783, 11.154], [9.036, 8.365, 6.459], [2.999, 5.614, 13.97], [6.899, 2.22, 7.24], [8.709, 3.684, 14.533], [2.257, 0.732, 8.626], [5.497, 7.87, 13.655], [8.556, 10.091, 10.239], [7.51, 6.721, 7.894], [4.508, 1.939, 8.028], [8.569, 0.456, 6.505], [3.488, 8.74, 16.866], [0.097, 3.42, 12.046], [5.689, 4.797, 7.421], [0.437, 10.017, 13.239], [2.621, 10.382, 6.112], [6.006, 6.187, 8.193], [9.541, 4.578, 6.516], [8.461, 1.982, 7.021], [9.818, 3.541, 10.623], [5.824, 6.132, 9.809], [7.47, 6.51, 12.0], [9.264, 9.726, 7.295], [2.203, 4.239, 13.672], [3.646, 5.471, 18.146], [1.624, 3.633, 7.121], [10.047, 0.093, 10.724], [4.324, 9.56, 15.779], [5.227, 0.574, 5.859], [5.024, 7.207, 12.234], [0.638, 4.596, 6.256], [0.694, 1.882, 12.233], [5.017, 7.252, 7.472], [4.36, 8.903, 14.217], [8.042, 7.96, 12.474], [9.304, 4.631, 8.149], [4.519, 5.859, 5.323], [5.155, 7.275, 5.846], [0.322, 10.137, 7.34], [5.616, 4.63, 11.95], [8.262, 9.544, 17.998], [6.736, 7.377, 5.462], [1.404, 4.335, 12.228], [4.384, 8.617, 5.424], [4.37, 9.854, 7.971], [7.197, 3.322, 14.067], [9.064, 2.455, 15.609], [10.151, 0.599, 12.258], [8.979, 3.137, 5.999], [9.333, 7.899, 13.451], [10.008, 3.449, 9.034], [3.308, 3.026, 13.571], [9.53, 3.807, 13.152], [3.527, 2.938, 23.157], [1.844, 6.943, 20.552], [8.77, 1.528, 22.672], [3.529, 1.566, 24.631], [1.78, 4.056, 22.855], [3.364, 5.577, 20.773], [0.028, 2.942, 23.152], [7.271, 0.187, 20.163], [5.429, 0.957, 20.665], [8.869, 4.018, 19.66], [5.275, 1.528, 22.671], [3.525, 6.826, 24.602], [0.094, 2.581, 21.025], [1.671, 8.872, 19.765], [4.993, 10.499, 18.739], [1.782, 9.313, 22.843], [5.116, 6.555, 20.581], [2.297, 2.375, 19.809], [7.027, 4.387, 24.675], [10.439, 2.284, 18.211], [3.524, 4.384, 24.677], [0.03, 8.196, 23.123], [5.275, 5.534, 24.241], [8.776, 4.053, 22.86], [5.944, 1.74, 16.604], [3.533, 9.622, 24.661], [8.78, 0.272, 24.249], [8.598, 8.972, 20.062], [5.275, 4.054, 22.865], [0.029, 4.386, 24.67], [7.03, 8.193, 23.127], [0.855, 3.75, 19.337], [0.026, 6.826, 24.595], [5.273, 6.781, 22.649], [0.438, 5.432, 20.448], [8.934, 5.996, 20.634], [5.284, 9.311, 22.846], [1.779, 6.786, 22.645], [5.139, 2.464, 19.428], [7.845, 2.088, 18.459], [7.024, 1.568, 24.632], [0.031, 9.624, 24.661], [0.029, 1.567, 24.622], [8.842, 1.86, 20.33], [3.531, 8.194, 23.125], [7.024, 6.826, 24.604], [6.654, 3.866, 19.357], [9.151, 9.926, 15.239], [6.904, 5.404, 20.662], [5.437, 1.314, 12.845], [8.771, 6.783, 22.646], [7.034, 9.623, 24.666], [3.692, 8.06, 20.978], [7.125, 8.07, 21.061], [10.014, 0.127, 20.007], [1.779, 5.534, 24.234], [10.177, 7.874, 21.002], [7.024, 2.94, 23.158], [8.6, 7.144, 19.047], [6.713, 0.431, 17.872], [8.777, 5.534, 24.236], [5.284, 7.75, 18.901], [2.202, 0.242, 18.347], [5.282, 0.272, 24.25], [1.783, 1.53, 22.67], [9.046, 3.717, 17.29], [8.78, 9.311, 22.844], [1.783, 0.272, 24.247], [2.725, 6.803, 18.552], [1.663, 0.648, 20.485], [3.524, 8.988, 18.935], [1.274, 4.0, 14.964], [2.559, 4.261, 18.139], [3.623, 0.485, 15.425], [5.946, 6.814, 14.77], [4.101, 5.59, 16.599], [6.822, 7.094, 17.213], [7.139, 0.805, 14.48], [8.866, 4.958, 15.514], [6.08, 2.364, 10.898], [0.066, 4.902, 17.703], [0.022, 10.409, 17.31], [1.467, 6.102, 16.038], [3.239, 0.743, 12.922], [5.18, 4.52, 14.483], [5.032, 5.135, 18.937], [3.575, 2.021, 17.569], [7.253, 4.665, 17.589], [7.033, 2.602, 21.067], [5.923, 9.579, 16.254], [0.693, 8.387, 15.382], [3.572, 0.183, 20.814]]}, "structure_after_r2SCAN": {"cell_angstrom": [10.5, 10.5, 30.0], "elements": "Si O Si Si Si O O Si O O Si O O O O O Si O Si O O O O Si O Si Si O O O O Si O O O Si Si Si O O O Si Si Si Si O Si O O O O O O Si O O Si O O O O O O O O O Si O O Si O O Hf Hf O O O O Hf O Hf O O O O O O O Hf O O O O Hf Hf O O O Hf Hf O O Hf Hf O O O Hf O O O O O O O Hf Hf O Hf O O O O O O O O Hf O Hf O Hf Hf O O Hf O Hf O Hf O Hf Hf O O O O O Ac Ac O Ac O Ac Ac Ac Ac O Ac O O O O O", "tags": "00010100000110000111010101100011010000111011011010101100001101001110101121222121112211121121222212212221221122112221221111221112121121122122111111111111111111111111", "positions_angstrom": [[4.517, 4.554, 6.314], [3.075, 4.313, 7.007], [4.161, 9.939, 6.331], [5.883, 6.018, 11.405], [8.043, 7.101, 6.397], [4.167, 0.762, 10.375], [4.951, 3.144, 5.657], [3.866, 0.668, 8.812], [1.1, 3.578, 8.674], [8.564, 9.489, 8.763], [5.426, 1.963, 6.674], [7.591, 0.99, 10.186], [8.765, 0.772, 12.876], [9.339, 2.092, 8.402], [1.422, 2.11, 6.567], [8.844, 5.83, 5.8], [1.598, 0.598, 7.147], [6.728, 8.483, 13.422], [10.185, 8.727, 14.105], [7.693, 8.986, 11.084], [9.036, 8.365, 6.459], [3.114, 5.185, 13.979], [6.899, 2.22, 7.24], [8.526, 3.223, 14.407], [2.257, 0.732, 8.626], [5.291, 7.678, 13.642], [8.417, 10.148, 10.209], [7.51, 6.721, 7.894], [4.508, 1.939, 8.028], [8.569, 0.456, 6.505], [3.124, 8.72, 16.8], [0.119, 3.206, 12.042], [5.689, 4.797, 7.421], [0.54, 9.847, 13.184], [2.621, 10.382, 6.112], [6.006, 6.187, 8.193], [9.541, 4.578, 6.516], [8.461, 1.982, 7.021], [9.854, 3.522, 10.642], [5.725, 6.042, 9.778], [7.404, 6.49, 11.802], [9.264, 9.726, 7.295], [2.479, 3.763, 13.572], [3.11, 5.588, 18.149], [1.624, 3.633, 7.121], [9.958, -0.242, 10.765], [3.937, 9.495, 15.667], [5.227, 0.574, 5.859], [4.906, 7.132, 12.157], [0.638, 4.596, 6.256], [0.673, 1.656, 12.082], [5.017, 7.252, 7.472], [4.128, 8.705, 14.184], [7.835, 7.962, 12.291], [9.304, 4.631, 8.149], [4.519, 5.859, 5.323], [5.155, 7.275, 5.846], [0.322, 10.137, 7.34], [5.63, 4.594, 12.05], [7.754, 9.808, 17.897], [6.736, 7.377, 5.462], [1.438, 4.068, 12.313], [4.384, 8.617, 5.424], [4.37, 9.854, 7.971], [7.11, 2.785, 13.744], [8.849, 2.149, 15.667], [10.147, 0.374, 12.24], [8.979, 3.137, 5.999], [9.276, 7.918, 13.004], [10.008, 3.449, 9.034], [3.663, 2.728, 13.139], [9.628, 3.49, 13.262], [2.922, 3.05, 23.067], [1.251, 7.096, 20.432], [8.165, 1.639, 22.582], [2.924, 1.677, 24.542], [1.174, 4.167, 22.765], [2.775, 5.695, 20.65], [-0.577, 3.053, 23.063], [6.657, 0.326, 20.06], [4.835, 1.157, 20.491], [8.253, 4.228, 19.5], [4.67, 1.639, 22.581], [2.92, 6.937, 24.513], [-0.562, 2.85, 20.984], [1.102, 9.027, 19.636], [4.4, 10.696, 18.559], [1.177, 9.424, 22.753], [4.538, 6.705, 20.529], [1.712, 2.482, 19.788], [6.422, 4.498, 24.586], [9.758, 2.341, 18.368], [2.919, 4.495, 24.588], [-0.575, 8.307, 23.034], [4.67, 5.645, 24.151], [8.171, 4.164, 22.771], [5.483, 1.878, 16.367], [2.928, 9.733, 24.572], [8.175, 0.383, 24.159], [8.019, 9.145, 19.959], [4.67, 4.165, 22.776], [-0.576, 4.498, 24.58], [6.425, 8.304, 23.038], [0.321, 3.872, 19.278], [-0.579, 6.937, 24.505], [4.668, 6.892, 22.559], [-0.146, 5.589, 20.288], [8.337, 6.156, 20.52], [4.679, 9.422, 22.756], [1.174, 6.897, 22.555], [4.574, 2.642, 19.224], [7.236, 2.253, 18.378], [6.419, 1.679, 24.543], [-0.574, 9.735, 24.572], [-0.576, 1.678, 24.533], [8.299, 2.002, 20.212], [2.926, 8.305, 23.035], [6.419, 6.938, 24.514], [6.096, 4.02, 19.253], [9.213, 9.528, 15.134], [6.337, 5.551, 20.612], [5.437, 0.573, 12.831], [8.166, 6.894, 22.556], [6.429, 9.734, 24.577], [3.054, 8.169, 20.934], [6.584, 8.202, 20.987], [9.439, 0.247, 20.07], [1.174, 5.645, 24.144], [9.593, 8.006, 20.919], [6.419, 3.051, 23.069], [8.021, 7.308, 18.94], [6.139, 0.607, 17.741], [8.172, 5.645, 24.146], [4.732, 8.002, 18.968], [1.659, 0.396, 18.204], [4.677, 0.383, 24.16], [1.178, 1.641, 22.58], [8.477, 3.722, 17.213], [8.174, 9.422, 22.754], [1.178, 0.383, 24.158], [2.188, 6.933, 18.487], [1.129, 0.706, 20.335], [2.98, 9.123, 18.811], [1.784, 3.251, 14.998], [2.06, 4.357, 18.103], [3.216, 0.371, 15.264], [5.676, 6.633, 14.789], [3.642, 5.673, 16.618], [6.12, 7.165, 17.215], [7.044, 0.347, 14.463], [8.343, 4.581, 15.302], [6.036, 2.247, 11.287], [-0.408, 4.798, 17.498], [-0.531, 10.662, 17.155], [1.277, 5.702, 15.732], [3.15, 0.352, 12.698], [5.295, 4.247, 14.712], [4.551, 5.373, 18.893], [3.007, 2.131, 17.176], [6.654, 4.706, 17.389], [6.44, 2.748, 20.961], [5.51, 9.594, 16.22], [0.706, 7.804, 14.876], [3.028, 0.269, 20.694]]}, "run_times": ["melt and quench of 2 cells with the learned potential PET-MAD, 64 runs (164 atoms): 2,915 to 5,634 s each on 4 vCPUs (AMD EPYC, Intel Xeon).", "r²SCAN relaxation, 128 runs (164 atoms): 361 to 2,056 s each on 16 vCPUs (AMD EPYC, Intel Xeon).", "HSE06 single point, 4 runs (164 atoms): 862 to 1,192 s each on 16 vCPUs (AMD EPYC)."]}